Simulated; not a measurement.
{"formula": "AlN", "space_group": "P6_3mc", "property": "a dopant's or impurity's charge states, levels and formation energy", "of": {"defect": "Ga on Al's site"}, "series": ["Guests on Al's site in AlN (P6_3mc)", "Ga on Al's site in different crystals"], "results": {"r²SCAN": {"method": {"name": "r²SCAN supercell at one k-point, searched from several starting structures in PBEsol, corrected for its size, and set against HSE06's band edges, with the energies of the states that are stable or nearly so from a larger supercell of 156 atoms", "program": "VASP 6.6.1 for the supercells and the alignment of the band edges, and our DFT code for the host's permittivities, gap in HSE06 and competing phases, with our own scripts for the search, the relaxations and the size correction", "known_error": "As it's run here, against 16 measured levels of s and p elements on a site (12 in Si or Ge), this method was 0.09 eV off on average, or 7% of the gap (34% at worst), where guessing mid-gap is 31% off. That passed our mark. It gave no value for 2 more. The tests of the method as it's run here weren't blind: the calculation, and our rules for which values count, were refined after results on those cases had been seen, though nothing was fitted to them. Formation energies were checked only for 8 interstitial 3d metals in Si, and were 0.43 eV (16%) from measured ones on average, and mostly too low.", "formation_energies": "They are VASP's, all lowered by 0.06 eV, which is our DFT code's difference from it on single points at a charge of 0, each with its own elements. That is because VASP's PAW files here are lighter."}, "values": {"host_band_gap_in_HSE06_eV": 5.6, "stable_charges": [0], "transition_levels": [], "formation_energy_with_fermi_level_at_valence_band_top_eV": {"0": 0.04, "-2": 12.04}, "formation_energy_with_fermi_level_in_mid_gap_eV": 0.04, "growth_for_these_energies": {"favours_the_defect": "most", "chemical_potentials_from_elements_at_0_K_eV": {"Ga": -0.27, "Al": -2.23}, "in_equilibrium_with": ["solid GaN from the Materials Project"]}}, "bader_charges": {"method": "Bader's partition of r²SCAN's density in our DFT code, on VASP's structures and spins, in units of e. They are usually much smaller than formal charges.", "by_the_cell's_charge": {"0": {"guest": 1.65, "atom_that_it_replaces": 2.5, "nearest_neighbours": [{"element": "N", "count": 4, "mean_charge": -2.29, "in_the_perfect_crystal": -2.5}]}}}, "second_code": {"method": "Our DFT code repeated the stable states in r²SCAN as single points on VASP's structures and spins, with its own PAW files and its own energies of the elements. It then searched each for a lower electronic state, with the spin free and the atoms held. The structures, the band edges, any change in a larger supercell and any hydrogen-like estimate are taken from the first calculation, so those aren't checked.", "formation_energy_from_the_elements_in_mid_gap": {"VASP_eV": 2.06, "dft_eV": 2.0, "difference_as_percent": -3.1}, "search_by_charge": {"0": "It found no state more than 0.05 eV lower."}}}, "HSE06": {"method": {"name": "HSE06 supercell at one k-point, with the atoms relaxed from where r²SCAN left them after a search in PBEsol, and corrected for its size, with r²SCAN's changes of energy in a larger supercell of 156 atoms", "program": "Our DFT code, after the semilocal runs in VASP 6.6.1, with our own scripts for the search, the relaxations and the size correction", "known_error": "As it's run here, against 18 measured levels of s and p elements on a site (13 in Si or Ge), this method was 0.08 eV off on average, or 9% of the gap (36% at worst), and mostly too high, where guessing mid-gap is 32% off. That passed our mark. The tests of the method as it's run here weren't blind: the calculation, and our rules for which values count, were refined after results on those cases had been seen, though nothing was fitted to them."}, "values": {"host_band_gap_eV": 5.6, "stable_charges": [0], "transition_levels": []}}, "DD-RSH-CAM": {"method": {"name": "DD-RSH-CAM supercell at one k-point, with the atoms relaxed from where r²SCAN left them after a search in PBEsol, and corrected for its size, with r²SCAN's changes of energy in a larger supercell of 156 atoms", "program": "Our DFT code, after the semilocal runs in VASP 6.6.1, with our own scripts for the search, the relaxations and the size correction", "known_error": "As it's run here, against 16 measured levels of s and p elements on a site (13 in Si or Ge), this method was 0.10 eV off on average, or 10% of the gap (42% at worst), and mostly too high, where guessing mid-gap is 31% off. That passed our mark. It gave no value for 2 more. The tests of the method as it's run here weren't blind: the calculation, and our rules for which values count, were refined after results on those cases had been seen, though nothing was fitted to them."}, "values": {"host_band_gap_eV": 6.4, "stable_charges": [0], "transition_levels": []}}}, "agreement": "The functionals r²SCAN, HSE06 and DD-RSH-CAM agree that this defect stays neutral, with no donor or acceptor level. These results aren't independent: the hybrids start from r²SCAN's structures and spins, or from each other's, and try no other charge, and r²SCAN takes HSE06's band edges.", "formation_energy_from_the_elements_in_mid_gap": {"about": "The guest comes from its element at 0 K, and any atom that it replaces returns to its own, so no compound limits their chemical potentials. The Fermi level is in the middle of HSE06's gap, and each method has its own lowest charge there. The elements have r²SCAN's structures and magnetic orders in each method, but for weak moments and moves worth under 0.05 eV, and any change that r²SCAN found in a larger supercell is added in each. Unless it's noted otherwise, the r²SCAN and rev-vdW-DF2 values are VASP's, shifted by our DFT code's difference from it on single points in r²SCAN. The HSE06 value comes from the same code and supercells as its levels, with no dispersion forces. The rev-vdW-DF2 value comes from single points in VASP on r²SCAN's structures and spins, at each charge within 0.5 eV of the lowest in r²SCAN. HSE06's and rev-vdW-DF2's formation energies haven't been checked against measurements.", "r²SCAN": {"program": "VASP, shifted towards our DFT code", "charge": 0, "energy_eV": 2.0}, "HSE06": {"program": "our DFT code", "charge": 0, "energy_eV": 1.93, "by_charge_with_fermi_level_at_valence_band_top_eV": {"0": 1.93}}, "rev-vdW-DF2": {"program": "VASP, shifted towards our DFT code", "charge": 0, "energy_eV": 2.01}, "agreement": {"on_the_sign": "they agree", "spread_eV": 0.08, "spread_as_percent_of_the_mean_size": 4}}, "explaining_quantities": {"about": "These are for the first supercell, and the charges that came out stable, except those whose energy is only an estimate. Each functional relaxes from the last one's structure, and stops once it's predicted to gain under 8 meV more (16 in r²SCAN, after its first step), so distances may be a few hundredths of an Å off its own minimum, or still the last one's. One k-point can split bonds that should be equal, by as much as 6% for a soft centre in a narrow gap, and so a splitting of that size doesn't show a real distortion. A guest's move off its site may be false too. Orbitals are Kohn–Sham ones at the supercell's one k-point, which misses the band edges, and count from that functional's own valence-band top with no correction for the cell's charge, so they aren't transition levels. The nearest atoms needn't all be bonded.", "host_band_edges_on_r²SCAN's_structure_with_the_mean_potentials_aligned": {"r²SCAN": {"valence_band_top_eV": 0.0, "conduction_band_bottom_eV": 4.91}, "HSE06": {"valence_band_top_eV": -0.65, "conduction_band_bottom_eV": 4.95}}, "host_static_permittivity_in_r²SCAN_principal_values": [7.8, 7.8, 9.2], "r²SCAN": {"moments_and_shares": "within VASP's atomic spheres", "nearest_atoms_of_the_replaced_atom_Å": {"N": [1.89, 1.89, 1.89, 1.9]}, "by_charge": {"0": {"no_atom_moved_in_this_functional": true, "nearest_atoms_Å": {"N": [1.95, 1.95, 1.96, 1.97]}, "guest_off_its_site_Å": 0.01, "largest_move_of_a_host_atom_Å": 0.07, "the_cell's_moment_μB": 0, "highest_filled_orbital": {"eV": -0.09, "percent_on_the_guest": 1}, "lowest_empty_orbital": {"eV": 5.66, "percent_on_the_guest": 7}}}}, "HSE06": {"moments_and_shares": "Hirshfeld's and Voronoi's, in our DFT code", "nearest_atoms_of_the_replaced_atom_Å": {"N": [1.89, 1.89, 1.89, 1.9]}, "by_charge": {"0": {"nearest_atoms_Å": {"N": [1.93, 1.93, 1.93, 1.95]}, "guest_off_its_site_Å": 0.01, "largest_move_of_a_host_atom_Å": 0.05, "the_cell's_moment_μB": 0, "highest_filled_orbital": {"eV": -0.09, "percent_on_the_guest": 1}, "lowest_empty_orbital": {"eV": 6.42, "percent_on_the_guest": 3}}}}, "DD-RSH-CAM": {"moments_and_shares": "Hirshfeld's and Voronoi's, in our DFT code", "nearest_atoms_of_the_replaced_atom_Å": {"N": [1.89, 1.89, 1.89, 1.9]}, "by_charge": {"0": {"nearest_atoms_Å": {"N": [1.94, 1.94, 1.94, 1.95]}, "guest_off_its_site_Å": 0.0, "largest_move_of_a_host_atom_Å": 0.05, "the_cell's_moment_μB": 0, "highest_filled_orbital": {"eV": -0.11, "percent_on_the_guest": 1}, "lowest_empty_orbital": {"eV": 7.32, "percent_on_the_guest": 3}}}}}, "structure": {"host": {"relaxed_in": "r²SCAN", "relaxed_by": "our DFT code", "cell": {"a": 3.107, "c": 4.979}, "sites": [["Al", "2b", "1/3", "2/3", 0], ["N", "2b", "1/3", "2/3", 0.3816]], "starting_structure": "a measured one from the Crystallography Open Database"}, "defect_in_r²SCAN": {"supercell_vectors_Å": [[7.768, 2.691, -4.979], [-1.554, 8.072, -4.979], [7.768, 2.691, 4.979]], "the_16_nearest_atoms_from_the_guest_by_charge_Å": {"0": [["N", -1.6, -0.92, -0.62], ["N", 0.0, 1.85, -0.62], ["N", 1.61, -0.93, -0.62], ["N", 0.0, 0.0, 1.97], ["Al", 0.0, 1.8, 2.5], ["Al", -1.56, -0.9, 2.5], ["Al", 1.56, -0.9, 2.5], ["N", 0.0, 0.0, -3.08], ["Al", -1.56, -0.9, -2.51], ["Al", 1.56, -0.9, -2.51], ["Al", 0.0, 1.8, -2.51], ["Al", 1.56, 2.7, -0.01], ["Al", -1.56, -2.7, -0.01], ["Al", -1.56, 2.7, -0.01], ["Al", -3.12, 0.0, -0.01], ["Al", 3.12, 0.0, -0.01]]}}}, "notes": {"on all the methods": ["Charges from +2 to −4 were calculated, in a supercell of 64 atoms whose images lie 9.6 Å apart. There, at one mean-value k-point, away from Γ, VASP relaxed 35 defect structures with PBEsol, and then, with r²SCAN, the best at each charge that the defect held. A relaxation stops, often at its first step in the second functional, once it is predicted to gain under 4 meV more in the first or 8 meV in the second (16 after its first step), and that gain is counted. One that runs out of steps may have up to 50 meV left. The size correction (after Kumagai and Oba) uses a static permittivity of 7.8 to 9.2 by axis. Of the structures in PBEsol, 4 began from random distortions, at a charge of 0. Where PBEsol left other forms near the best there, the lowest few were relaxed in r²SCAN too. Last, two in PBEsol began from the best structure of a nearby charge. That stage found no clearly lower state that is counted.", "An electron that might trap itself beside it wasn't sought.", "Only the nearest neighbours are listed, so longer bonds may be left out.", "Every value leaves out spin–orbit coupling, which in r²SCAN hardly changes the host's gap.", "The host was relaxed with its symmetry kept. On a coarser k-mesh that both codes took, VASP's gap with the supercell's PAW files differs from our DFT code's in HSE06 by −0.013 eV (−0.2%), and in DD-RSH-CAM by −0.056 eV (−0.9%). The conduction-band bottom is set by our DFT code's gap, so depths below it from VASP's cells would change by as much against VASP's own.", "DD-RSH-CAM's share of exact exchange comes from the electronic permittivity in r²SCAN, and wasn't made self-consistent. Fitted to the screening in the random-phase approximation on r²SCAN's bands, its inverse range is 1.43 Å⁻¹.", "The search can still miss a lower structure. In 91 settled defects of a random sample, twelve further random starting structures at each charge that they held lowered the least energy at some Fermi level by over 0.1 eV in 11, in r²SCAN's first supercell. The median of those falls was 0.4 eV (17% of the gap), and the largest 1.9 eV. Counting unstable charges too, 27 of 424 states fell by over 0.1 eV. This record's values include no such further random structures.", "To scale any error here, 0.1 eV is 1.8% of this crystal's gap in HSE06. The tests and other runs of ours that the methods' notes cite mostly used earlier builds of the programs."], "on r²SCAN": ["Aligned by the mean electrostatic potential, HSE06's valence-band top lies 0.65 eV below r²SCAN's, and its conduction-band bottom 0.04 eV above r²SCAN's, whose gap is 4.91 eV with the supercell's settings. Unless it is said below, a deep level stays put while those edges move, so its depth changes by that edge's shift.", "With r²SCAN, VASP also relaxed the states that are stable or nearly so in a larger supercell, of 156 atoms whose images lie 12.3 Å apart, and corrected them likewise. That changed their energies by −0.01 eV at 0. The results include those changes, while the structures are the first cell's. Any other charge takes the change of the nearest one that was repeated. Counting from the valence-band top, the first cell alone gave no level in the gap.", "The defect is neutral at every Fermi level, with no level in the gap. No negative state was found to be stable in the gap (though the crossing (0/−2) lies only 0.40 eV inside the conduction band).", "At a charge of 0, it has 4 N at 1.96 Å, where Al had 4 N at 1.89 Å.", "With the Fermi level at the valence-band top, the formation energy is 2.56 eV at a charge of +2, 18.93 eV at −3 and 25.58 eV at −4. By these runs those charges are never stable, and in a larger cell the defect may not keep them.", "N₂ is taken as no richer than at 1000 K and 1 bar, and all else is at 0 K.", "HSE06 often makes so wide a gap too narrow, by a few tenths of an eV or, in the widest, by over 2 eV, so levels may lie further from one edge or both than is given, and one just inside the true gap may be missed. The edges' error also passes into the formation energies of charged states, and of those with a shallow or localised carrier.", "The chemical potentials rest on energies at 0 K in r²SCAN, by our DFT code, of the elements, the host and any competing phases, each relaxed within its symmetry and searched for lower magnetic states in small cells. Those phases were picked from lists of known and predicted crystals by earlier calculations and learned potentials' estimates, so one may have been missed. Unmeasured cells that seem to be only the host with a little of the guest weren't counted.", "The formation energy depends only on the difference between the two chemical potentials, and other pairs may give the same."], "on HSE06": ["Our DFT code then relaxed the perfect cell and five of the defect's structures in HSE06, on the same lattice. The perfect cell's atoms hardly moved. The valence-band top and the gap of 5.60 eV are HSE06's by our DFT code for the crystal's own cell, whose atoms were relaxed likewise, but on a k-mesh and with its symmetry kept. That hardly changed the gap.", "At each structure's end our DFT code searched for a lower electronic state, with the net spin free. The atoms were held in that search, so it can miss a state that is lower only once they have moved. For the states that count it found none more than 0.03 eV lower.", "With r²SCAN, VASP also relaxed the states that are stable or nearly so in a larger supercell, of 156 atoms whose images lie 12.3 Å apart, and corrected them likewise. That changed their energies by −0.01 eV at 0. HSE06 wasn't run in that cell, and its energies at those charges are given the same changes. Any other charge takes the change of the nearest one that was repeated.", "The defect is neutral at every Fermi level, with no level found in the gap. No positive state was found to be stable in the gap. No negative state was found to be stable in the gap (though the crossing (0/−2) lies only 0.33 eV inside the conduction band).", "Counting from the valence-band top, the study from r²SCAN's energies, in the same gap, has no level in the gap.", "At a charge of 0, it has 4 N at 1.94 Å, where Al had 4 N at 1.89 Å.", "At a charge of −2 it can rearrange, but the best such structure that was found misses being stable by 0.66 eV where it comes nearest: it has 3 N at 2.09 Å, where Al had 4 N at 1.89 Å (of which 1 N is now 2.77 Å away), and one N atom has moved 0.9 Å away from the defect's site.", "The defect's own relaxation in HSE06 gained 0.01 eV at +2, 0.01 eV at 0, 0.00 eV at −2, 0.01 eV at −3 and 0.01 eV at −4.", "HSE06 often makes so wide a gap too narrow, by a few tenths of an eV or, in the widest, by over 2 eV, so levels may lie further from one edge or both than is given, and one just inside the true gap may be missed."], "on DD-RSH-CAM": ["Our DFT code then relaxed the perfect cell and five of the defect's structures in DD-RSH-CAM, on the same lattice. The perfect cell's atoms hardly moved. The valence-band top and the gap of 6.40 eV are DD-RSH-CAM's by our DFT code for the crystal's own cell, whose atoms were relaxed likewise, but on a k-mesh and with its symmetry kept. That hardly changed the gap. DD-RSH-CAM's share of exact exchange falls from 100% at short range to 24% at long range, which is the inverse of the crystal's electronic permittivity, and is half way between at 0.3 Å.", "At each structure's end our DFT code searched for a lower electronic state, with the net spin free. The atoms were held in that search, so it can miss a state that is lower only once they have moved. For the states that count it found none more than 0.03 eV lower.", "With r²SCAN, VASP also relaxed the states that are stable or nearly so in a larger supercell, of 156 atoms whose images lie 12.3 Å apart, and corrected them likewise. That changed their energies by −0.01 eV at 0. DD-RSH-CAM wasn't run in that cell, and its energies at those charges are given the same changes. Any other charge takes the change of the nearest one that was repeated.", "The defect is neutral at every Fermi level, with no level found in the gap. No positive state was found to be stable in the gap. No negative state was found to be stable in the gap (though the crossing (0/−2) lies only 0.20 eV inside the conduction band).", "Counting from the valence-band top, the study from r²SCAN's energies, in HSE06's gap of 5.6 eV, has no level in the gap.", "At a charge of 0, it has 4 N at 1.94 Å, where Al had 4 N at 1.89 Å.", "At a charge of −2 it can rearrange, but the best such structure that was found misses being stable by 0.40 eV where it comes nearest: it has 3 N at 2.08 Å, where Al had 4 N at 1.89 Å (of which 1 N is now 2.81 Å away), and one N atom has moved 1.0 Å away from the defect's site.", "The defect's own relaxation in DD-RSH-CAM gained 0.02 eV at +2, 0.01 eV at 0, 0.01 eV at −2, 0.02 eV at −3 and 0.03 eV at −4."]}, "run_times": ["HSE06 single point, with a search for lower states, in our DFT code (64 atoms): 76 s on 8 vCPUs (AMD EPYC).", "HSE06 relaxation, with a search for lower states, in our DFT code, 6 runs (64 atoms): 37 to 218 s each on 8 vCPUs (AMD EPYC, Intel Xeon).", "HSE06 band edges of the host in our DFT code, 2 runs (4 atoms): 5 to 7 s each on 16 vCPUs (AMD EPYC, Intel Xeon).", "HSE06 relaxation of the host's own cell in our DFT code (4 atoms): 16 s on 8 vCPUs (Intel Xeon).", "DD-RSH-CAM single point, with a search for lower states, in our DFT code (64 atoms): 127 s on 8 vCPUs (AMD EPYC).", "DD-RSH-CAM relaxation, with a search for lower states, in our DFT code, 6 runs (64 atoms): 60 to 637 s each on 8 vCPUs (AMD EPYC, Intel Xeon).", "DD-RSH-CAM band edges of the host in our DFT code (4 atoms): 6 s on 16 vCPUs (AMD EPYC).", "DD-RSH-CAM relaxation of the host's own cell in our DFT code (4 atoms): 20 s on 8 vCPUs (Intel Xeon).", "HSE06 single point of a reference in our DFT code, 2 runs (1 to 4 atoms): 12 to 38 s each on 8 vCPUs (AMD EPYC).", "r²SCAN single point, with a search for lower states, in our DFT code, 2 runs (64 atoms): 32 to 37 s each on 8 vCPUs (AMD EPYC).", "r²SCAN single point of a reference in our DFT code, 2 runs (1 to 4 atoms): 3 to 4 s each on 8 vCPUs (AMD EPYC)."]}